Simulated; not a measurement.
{"formula": "CdMnO2Cl", "space_group": "P2_1/m", "property": "relaxed structure and formation energy", "method": {"name": "r²SCAN+U (U = 1.7 eV on Mn)", "program": "dft", "known_error": "On oxides and halides with a U in our tests, it missed measured formation enthalpies by 0.03 eV per atom and volumes by 1% on average. Its competing phases and elements may have used any of our builds. Put on one zero, their energies agreed within 0.13 meV per atom in nine of ten, but about one magnetic run in fifty ended in another state."}, "notes": ["A learned potential took the relaxation's first steps, and DFT finished it. No distortion of lower symmetry was looked for, except any that an order of spins or orbitals brings, so the crystal may be unstable against one.", "The hull is built from a list of measured and predicted phases of these elements, in the same method. Most of those were relaxed by a learned potential and then loosely by DFT, which in a few left the potential's cell as it was.", "The energies of the metals with a U, and of O₂, F₂ and Cl₂, each have a shift that is fitted to measured formation enthalpies.", "A label such as O1 counts that element's sites, in the structure's order.", "The formation energy is relative to hcp Cd, Mn's fitted energy, O₂'s fitted energy and Cl₂'s fitted energy.", "Our list of phases has no other structure of this formula, so none was compared.", "Its gap is called direct or indirect in the zone of the magnetic cell, which is twice as large as the crystal's primitive cell and folds its bands.", "In our tests on oxides, the gap in r²SCAN with a U missed measured ones by 0.5 eV on average, and was about as often too wide as too narrow.", "r²SCAN+U can choose the wrong magnetic order, or give one to a crystal that really has none."], "caution": "Some of these results are doubtful; see the notes after them.", "structure": {"cell": {"a": 6.204, "b": 3.7, "c": 7.865, "beta": 101.24}, "sites": [["Cd", "2e", 0.2343, 0.25, 0.0828], ["Mn", "2e", 1.0005, 0.25, 0.6399], ["O", "2e", 0.0548, 0.25, 0.4061], ["O", "2e", 0.9266, 0.25, 0.8559], ["Cl", "2e", 0.4182, 0.25, 0.7994]], "relaxed_in": "r²SCAN+U (U = 1.7 eV on Mn)", "before_relaxation": {"source": "a calculated one from the Alexandria database", "space_group": "P2_1/m", "cell": {"a": 6.319, "b": 3.741, "c": 8.038, "beta": 101.13}, "sites": [["Cd", "2e", 0.2347, 0.25, 0.0794], ["Mn", "2e", 0.9994, 0.25, 0.6403], ["O", "2e", 0.0619, 0.25, 0.4097], ["O", "2e", 0.9221, 0.25, 0.855], ["Cl", "2e", 0.4129, 0.25, 0.8033]]}}, "values": {"formation_energy_eV_per_atom": -1.624, "energy_above_hull_meV_per_atom": 80, "band_gap_eV": 1.86, "gap_is_direct": true, "least_direct_gap_eV": 1.86, "density_g_per_cm3": 4.4, "volume_Å3_per_atom": 17.71, "magnetic_order": "antiferromagnetic", "kind_of_order_is_decided_in_this_method": true, "net_moment_μB_per_formula_unit": 0.0, "dimensions_of_bonding": 3, "is_polar": false, "nearest_neighbours_Å": {"Mn–O": 1.84, "Cd–O": 2.2, "Mn–Cl": 2.65}, "neighbours": {"Cd": "4 O (2 at 2.20, 1 at 2.35 and 1 at 2.97 Å) and 3 Cl (1 at 2.69 and 2 at 2.85 Å)", "Mn": "4 O (1 at 1.84, 2 at 1.90 and 1 at 1.93 Å) and 1 Cl at 2.65 Å [distorted MnO₄Cl square pyramid]", "O1": "3 Mn (2 at 1.90 and 1 at 1.93 Å) and 1 Cd at 2.97 Å", "O2": "1 Mn at 1.84 Å and 3 Cd (2 at 2.20 and 1 at 2.35 Å)", "Cl": "1 Mn at 2.65 Å and 3 Cd (1 at 2.69 and 2 at 2.85 Å)"}, "shortest_distances_of_other_pairs_Å": {"Mn–Mn": 2.87, "Cd–Mn": 3.4, "Cd–Cd": 3.48}, "lowest_mixture_of_other_formulas": [{"formula": "CdMn2O4", "space_group": "I4_1/amd", "share_of_atoms": 0.7, "formation_energy_eV_per_atom": -1.851, "structure_is_from": "the Materials Project"}, {"formula": "CdCl2", "space_group": "R-3m", "share_of_atoms": 0.3, "formation_energy_eV_per_atom": -1.362, "structure_is_from": "the Materials Project"}], "energy_above_that_mixture_meV_per_atom": 80}, "notes_on_the_results": {"notes": ["Through its 4 O and 3 Cl, Cd shares edges with 6 Cd and 3 Mn, and corners with 3 Mn. Through its 4 O and 1 Cl, Mn shares edges with 3 Cd and 2 Mn, and corners with 3 Cd and 2 Mn (Mn–O–Mn 153°).", "Occupations of the d shells' natural orbitals, out of 1 for each spin, with U = 1.7 eV on Mn: Mn, majority 0.99 × 3, 0.97, 0.47 and minority 0.26, 0.10 × 2, 0.09, 0.08.", "The electrons with a U may settle in several states, and this is the lowest that a search found in this cell."]}, "run_times": {"relaxation_and_ground_state": ["The learned potential PET-OMat, first guess at the structure, which DFT may not use (10 atoms): 9 s on 4 vCPUs (Intel Xeon).", "r²SCAN+U single point, 17 runs (spin-polarised): from 12 s (10 atoms, 36 k-points, light settings) to 30 s (20 atoms, 18 k-points, light settings) on 4 vCPUs (Intel Xeon), summing to 5.7 min.", "r²SCAN+U single point, 4 runs (spin-polarised): from 7 s (10 atoms, 240 k-points) to 20 s (20 atoms, 120 k-points) on 16 vCPUs, summing to 54 s.", "r²SCAN+U search for the lowest filling of the orbitals, 2 runs (spin-polarised, light settings): 25 s (20 atoms, 8 k-points) and 42 s (10 atoms, 18 k-points) on 4 vCPUs (Intel Xeon).", "r²SCAN+U relaxation, 2 runs (spin-polarised): 22 s (20 atoms, 30 k-points, 5 steps) and 24 s (10 atoms, 60 k-points, 7 steps) on 16 vCPUs (Intel Xeon).", "r²SCAN+U single point with band energies, 2 runs (20 atoms, 120 k-points, spin-polarised): 18 s (bands at 68 k-points) and 31 s (bands at 20 k-points) on 16 vCPUs.", "Together these used 68 vCPU-minutes."]}}